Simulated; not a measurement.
{"material": "amorphous Sn₃₉Hf₂₁In₂₀Mg₂₀ oxide", "family": "amorphous oxide semiconductors", "design": {"base": "Sn", "second": "Mg", "second_percent": 20, "third": "In", "third_percent": 20, "fourth": "Hf", "fourth_percent": 21}, "nominal_atomic_percent": {"Hf": 7.78, "In": 7.41, "Mg": 7.41, "O": 62.96, "Sn": 14.44}, "method": "One cell of this glass, which learned potentials quenched from the melt and DFT then relaxed. One cell's values scatter about the glass's. Springs kept the hot anions from pairing. So fast a quench leaves more disorder than a real glass has, and the composition may really crystallise or unmix. VASP then calculated the cells in r²SCAN+rVV10 at one k-point, without spin. A cell counts as relaxed if no force is over 0.15 eV/Å. A learned potential proposes how the ions follow a strain or a field, and directions in which it slides are pinned. That can leave one cell's modulus a fifth too high. The moduli are Voigt's averages, an upper bound. Neighbours are counted within 1.32 times the cation's usual distance to its three nearest anions, and their means are over the cations. The mean bond length averages each kind of bond's median. The formation energy is from the elements' crystals and molecules, whose runs had their own cutoff and k-meshes, with no correction. The electrons' responses are plain r²SCAN's. The spectrum is of independent electrons on a finer mesh, with the empty bands raised by HSE06's shift. Tauc's line is fitted where α is 30,000 to 200,000 per cm, and no gap is given where it ends well below the cells' lowest transitions. The index is at 633 nm, from ε∞ in a finite field, with that spectrum's dispersion.", "check_against_measurements": {"summary": "Against measurements on dense films and bulk glasses of oxides and oxynitrides, this method's mean error, and its root-mean-square error in a change, were: density 1% low and 5% (45 cases); Young's modulus 18% low and 21% (29 cases); index 1% high and 3% (34 cases); dielectric constant κ 3% low and 37% (76 cases); Tauc gap 13% low and 23% (31 cases, and 1 with no value). Over amorphous materials of all sorts, they were 1% high and 2% for 50 bond lengths, and 1% high and 13% for 53 coordination numbers. No formation energy or thermal conductivity was compared.", "properties": {"density": {"bar": "met", "least_change_taken_as_resolved": "12%"}, "Young's modulus": {"bar": "missed, with an error in a change of 21% (23% among films), against a bar of 11% and 64% for predicting no change", "least_change_taken_as_resolved": "26%"}, "refractive index": {"bar": "missed, with an error in a change of 4.1% among films, against a bar of 3.5% and 19% for predicting no change", "least_change_taken_as_resolved": "7%"}, "dielectric constant κ": {"bar": "missed, with an error in a change of 37% (45% among films), against a bar of 15% and 90% for predicting no change", "least_change_taken_as_resolved": "57%"}, "mean bond length": {"bar": "missed, with an error in a change of 2.7% among films, against a bar of 2% and 22% for predicting no change", "least_change_taken_as_resolved": "4%"}, "mean coordination number": {"bar": "missed, with an error in a change of 13% (15% among films), against a bar of 10% and 69% for predicting no change", "least_change_taken_as_resolved": "17%"}}}, "atoms_in_the_cell": {"Hf": 7, "In": 8, "Mg": 7, "O": 61, "Sn": 14}, "density_g_per_cm3": 6.947, "youngs_modulus_gpa": 133.47, "mean_coordination": 5.861, "mean_bond_length_angstrom": 2.101, "formation_energy_ev_per_atom": -2.351, "static_dielectric_constant": 17.983, "refractive_index": 2.038, "tauc_gap_ev": 3.034, "bulk_modulus_gpa": 117.687, "shear_modulus_gpa": 50.905, "electronic_dielectric_constant": 3.994, "hse06_gap_between_levels_at_gamma_ev": 2.631, "failures": [], "structure_from_the_learned_potential": {"cubic_cell_side_angstrom": 10.616, "positions_angstrom": {"Hf": [[10.557, 8.498, 7.475], [4.57, 0.029, 5.912], [8.866, 1.779, 2.048], [3.742, 5.373, 2.262], [5.377, 8.373, 10.379], [6.032, 4.414, 0.12], [7.161, 8.476, 7.658]], "In": [[4.272, 1.11, 0.309], [2.133, 8.505, 10.614], [2.318, 6.53, 5.442], [9.677, 7.126, 4.829], [2.669, 0.763, 3.124], [0.702, 5.921, 1.627], [8.273, 10.168, 10.513], [1.423, 2.798, 0.089]], "Mg": [[4.938, 2.806, 3.34], [3.45, 8.431, 2.733], [6.635, 1.225, 8.474], [9.041, 3.805, 10.271], [0.314, 1.074, 5.233], [8.213, 9.79, 4.761], [6.799, 7.338, 2.189]], "O": [[9.833, 6.284, 7.492], [4.863, 3.809, 1.602], [10.612, 10.533, 6.988], [9.852, 0.111, 1.242], [4.116, 9.781, 4.036], [8.555, 6.14, 1.886], [9.363, 3.508, 3.16], [5.56, 2.423, 9.806], [8.79, 8.607, 6.292], [4.785, 1.1, 2.311], [10.607, 7.89, 0.92], [9.361, 8.646, 3.514], [7.29, 0.417, 1.659], [7.977, 0.754, 6.957], [1.244, 4.685, 6.085], [6.789, 8.517, 3.879], [7.775, 5.313, 9.533], [3.869, 1.682, 4.714], [8.958, 0.96, 3.994], [8.833, 5.21, 5.096], [9.683, 2.561, 5.932], [5.879, 7.321, 8.688], [1.18, 9.229, 8.936], [1.976, 6.571, 7.844], [3.985, 9.785, 10.297], [7.597, 3.548, 1.204], [8.995, 8.38, 8.982], [3.655, 7.318, 9.897], [2.482, 1.578, 1.266], [2.114, 3.98, 9.096], [5.226, 8.695, 1.804], [7.032, 6.605, 6.529], [6.798, 3.092, 3.917], [1.754, 1.86, 6.622], [5.805, 9.008, 6.313], [3.844, 6.946, 3.92], [1.237, 2.642, 4.138], [10.42, 5.525, 10.262], [10.133, 2.77, 0.833], [6.569, 9.838, 9.163], [2.075, 9.54, 1.817], [5.544, 6.212, 0.903], [3.603, 4.274, 3.95], [3.832, 4.128, 6.785], [4.173, 6.814, 6.379], [6.276, 5.915, 3.57], [8.332, 1.467, 9.53], [0.998, 10.467, 3.931], [3.062, 9.951, 6.911], [6.479, 0.47, 4.75], [7.509, 8.231, 0.525], [3.089, 1.536, 9.211], [9.671, 3.75, 8.309], [0.792, 7.885, 5.745], [7.195, 3.385, 6.944], [0.494, 1.422, 9.152], [0.555, 5.855, 3.762], [2.127, 4.451, 1.441], [5.098, 1.457, 7.246], [4.833, 4.729, 9.096], [2.563, 7.003, 1.662]], "Sn": [[10.529, 4.053, 4.652], [5.638, 7.216, 5.053], [3.999, 6.315, 8.262], [5.908, 10.217, 2.969], [0.162, 9.442, 2.422], [8.145, 5.072, 7.31], [4.14, 2.957, 8.315], [7.744, 4.661, 3.055], [8.928, 6.919, 10.527], [7.688, 2.049, 5.39], [2.729, 3.176, 5.44], [9.585, 1.665, 7.912], [0.715, 5.043, 8.215], [1.853, 0.407, 8.043]]}}, "structure_relaxed_by_dft": {"cubic_cell_side_angstrom": 10.595, "positions_angstrom": {"Hf": [[0.002, 8.425, 7.466], [4.563, 0.037, 5.906], [8.839, 1.775, 2.039], [3.765, 5.406, 2.239], [5.369, 8.347, 10.354], [6.03, 4.421, 0.102], [7.165, 8.466, 7.64]], "In": [[4.286, 1.105, 0.322], [2.127, 8.486, 10.594], [2.31, 6.463, 5.286], [9.639, 7.097, 4.824], [2.644, 0.785, 3.126], [0.702, 5.889, 1.61], [8.285, 10.135, 10.484], [1.434, 2.803, 0.087]], "Mg": [[4.914, 2.824, 3.34], [3.438, 8.457, 2.721], [6.627, 1.233, 8.475], [9.011, 3.742, 10.23], [0.306, 1.042, 5.233], [8.212, 9.755, 4.741], [6.796, 7.335, 2.197]], "O": [[9.792, 6.276, 7.484], [4.886, 3.828, 1.621], [0.006, 10.494, 6.984], [9.838, 0.109, 1.245], [4.092, 9.787, 4.035], [8.53, 6.112, 1.875], [9.326, 3.484, 3.168], [5.57, 2.447, 9.791], [8.799, 8.578, 6.279], [4.791, 1.126, 2.319], [10.576, 7.862, 0.908], [9.337, 8.602, 3.487], [7.278, 0.411, 1.641], [7.954, 0.737, 6.968], [1.234, 4.677, 6.087], [6.778, 8.502, 3.881], [7.747, 5.282, 9.515], [3.873, 1.707, 4.71], [8.94, 0.942, 3.984], [8.813, 5.179, 5.106], [9.658, 2.536, 5.923], [5.853, 7.308, 8.644], [1.178, 9.223, 8.932], [1.886, 6.619, 7.926], [3.98, 9.768, 10.263], [7.584, 3.517, 1.186], [8.997, 8.358, 8.962], [3.646, 7.29, 9.892], [2.503, 1.608, 1.276], [2.118, 3.964, 9.047], [5.22, 8.695, 1.799], [7.016, 6.597, 6.501], [6.776, 3.075, 3.913], [1.758, 1.858, 6.627], [5.791, 8.995, 6.305], [3.884, 6.961, 3.865], [1.238, 2.617, 4.138], [10.391, 5.487, 10.232], [10.131, 2.774, 0.854], [6.574, 9.819, 9.146], [2.07, 9.553, 1.795], [5.527, 6.225, 0.901], [3.54, 4.334, 3.959], [3.839, 4.148, 6.773], [4.099, 6.812, 6.342], [6.261, 5.901, 3.568], [8.328, 1.489, 9.531], [0.997, 10.416, 3.941], [3.066, 9.918, 6.917], [6.467, 0.461, 4.759], [7.489, 8.199, 0.513], [3.104, 1.536, 9.206], [9.644, 3.731, 8.275], [0.813, 7.829, 5.703], [7.15, 3.378, 6.929], [0.505, 1.421, 9.153], [0.557, 5.815, 3.747], [2.171, 4.467, 1.378], [5.093, 1.472, 7.236], [4.799, 4.744, 9.091], [2.542, 7.011, 1.686]], "Sn": [[10.498, 4.022, 4.653], [5.622, 7.208, 5.054], [3.935, 6.315, 8.228], [5.901, 10.212, 2.964], [0.167, 9.409, 2.415], [8.114, 5.058, 7.287], [4.134, 2.969, 8.309], [7.712, 4.638, 3.036], [8.909, 6.888, 10.501], [7.664, 2.034, 5.392], [2.721, 3.179, 5.449], [9.583, 1.634, 7.899], [0.695, 5.028, 8.206], [1.866, 0.402, 8.05]]}}, "run_times": ["melt and quench on the learned potential PET-MAD-S 1.6 (with VASP's single points, to correct its pressure), 6 runs (97 to 100 atoms): 2,759 to 5,559 s each on 16 vCPUs (AMD EPYC, Intel Xeon).", "r²SCAN+rVV10 relaxation in VASP, 6 runs (97 to 100 atoms): 665 to 3,391 s each on 16 vCPUs (AMD EPYC, Intel Xeon).", "r²SCAN response to a field in VASP, 4 runs (97 to 100 atoms): 941 to 1,748 s each on 16 vCPUs (AMD EPYC, Intel Xeon).", "r²SCAN+rVV10 force constants in VASP, 4 runs (97 to 100 atoms): 879 to 1,265 s each on 16 vCPUs (AMD EPYC, Intel Xeon).", "r²SCAN+rVV10 elastic constants in VASP, 6 runs (97 to 100 atoms): 1,313 to 1,767 s each on 16 vCPUs (AMD EPYC).", "HSE06 levels in VASP, 4 runs (97 to 100 atoms): 216 to 403 s each on 16 vCPUs (AMD EPYC).", "r²SCAN optical spectrum in VASP, 4 runs (97 to 100 atoms): 1,403 to 2,082 s each on 16 vCPUs (AMD EPYC, Intel Xeon)."]}